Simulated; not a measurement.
{"formula": "Mg2Rh3In3", "space_group": "Immm", "property": "relaxed structure and formation energy", "method": {"name": "r²SCAN", "program": "dft", "known_error": "On alloys and other crystals with few anions or none in our tests, it missed measured formation enthalpies by 0.05 eV per atom and volumes by 1.5% on average. Its competing phases and elements may have used any of our builds. Put on one zero, their energies agreed within 0.13 meV per atom in nine of ten, but about one magnetic run in fifty ended in another state."}, "notes": ["A learned potential took the relaxation's first steps, and DFT finished it. No distortion of lower symmetry was looked for, except any that an order of spins or orbitals brings, so the crystal may be unstable against one.", "The hull is built from a list of measured and predicted phases of these elements, in the same method. Most of those were relaxed by a learned potential and then loosely by DFT, which in a few left the potential's cell as it was.", "In our tests the cohesive energies of 22 transition metals missed by 0.4 eV per atom on average, and a compound carries its elements' errors in proportion.", "The states at the Fermi level are averaged over about 0.1 eV.", "A label such as Rh1 counts that element's sites, in the structure's order.", "The formation energy is relative to hcp Mg, fcc Rh and tetragonal In.", "Our list of phases has no other structure of this formula, so none was compared."], "values": {"formation_energy_eV_per_atom": -0.43, "energy_above_hull_meV_per_atom": 98, "cohesive_energy_eV_per_atom": 3.8, "band_gap_eV": 0.0, "states_at_fermi_level_per_eV_per_atom": 0.32, "unenhanced_sommerfeld_coefficient_mJ_per_K2_per_mol_of_atoms": 0.76, "density_g_per_cm3": 8.55, "volume_Å3_per_atom": 17.04, "magnetic_order": "none", "dimensions_of_bonding": 3, "is_polar": false, "nearest_neighbours_Å": {"Mg–Rh": 2.68, "Rh–In": 2.77}, "neighbours": {"Mg": "4 Rh (2 at 2.68 and 2 at 3.25 Å), 4 Mg at 2.82 Å and 4 In (2 at 3.01 and 2 at 3.08 Å)", "Rh1": "8 In (4 at 2.77 and 4 at 2.80 Å) and 4 Rh at 3.15 Å", "Rh2": "4 Mg (2 at 2.68 and 2 at 3.25 Å), 6 In (4 at 2.81 and 2 at 2.83 Å) and 2 Rh at 3.15 Å", "In1": "8 Rh (4 at 2.80 and 4 at 2.83 Å) and 4 In at 3.09 Å", "In2": "6 Rh (2 at 2.77 and 4 at 2.81 Å), 4 Mg (2 at 3.01 and 2 at 3.08 Å) and 2 In at 3.09 Å"}, "lowest_mixture_of_other_formulas": [{"formula": "MgRhIn", "space_group": "P4_2/mmc", "share_of_atoms": 0.6, "formation_energy_eV_per_atom": -0.513, "structure_is_from": "Alexandria"}, {"formula": "MgRh3In2", "space_group": "P-3m1", "share_of_atoms": 0.3, "formation_energy_eV_per_atom": -0.603, "structure_is_by_analogy": true}, {"formula": "RhIn3", "space_group": "P4_2/mnm", "share_of_atoms": 0.1, "formation_energy_eV_per_atom": -0.392, "structure_is_from": "the Materials Project"}], "energy_above_that_mixture_meV_per_atom": 98}, "structure": {"cell": {"a": 3.451, "b": 4.421, "c": 17.868}, "sites": [["Mg", "4i", 0, 0, 0.2592], ["Rh", "2a", 0, 0, 0], ["Rh", "4j", 0.5, 0, 0.3742], ["In", "2c", 0.5, 0.5, 0], ["In", "4j", 0.5, 0, 0.121]], "relaxed_in": "r²SCAN", "before_relaxation": {"source": "a calculated one from the Alexandria database", "space_group": "Immm", "cell": {"a": 3.509, "b": 4.428, "c": 17.99}, "sites": [["Mg", "4i", 0, 0, 0.2577], ["Rh", "2a", 0, 0, 0], ["Rh", "4j", 0.5, 0, 0.3723], ["In", "2c", 0.5, 0.5, 0], ["In", "4j", 0.5, 0, 0.121]]}}, "notes_on_the_results": {"notes": ["No lower state came from starting with parallel spins."]}, "run_times": {"relaxation_and_ground_state": ["The learned potential PET-MAD, first guess at the structure, which DFT may not use (8 atoms): 15 s on 4 vCPUs (AMD EPYC).", "r²SCAN single point, 5 runs (8 atoms): from 10 s (240 k-points, light settings) to 21 s (240 k-points, spin-polarised, light settings) on 4 vCPUs (Intel Xeon), summing to 78 s.", "r²SCAN relaxation, 2 runs (8 atoms): 8 s (336 k-points, 8 steps) and 12 s (640 k-points, 5 steps) on 16 vCPUs (AMD EPYC).", "r²SCAN single point with band energies (8 atoms, 400 k-points, bands at 286 k-points): 18 s on 16 vCPUs (Intel Xeon).", "Together these used 16 vCPU-minutes."]}}